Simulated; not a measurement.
{"formula": "Sr6Zn2In", "space_group": "Immm", "property": "electric field gradients and quadrupole couplings", "method": {"name": "r²SCAN", "program": "dft", "known_error": "These runs use the DFT code's usual PAW data, as the ground state did."}, "notes": ["The gradients are for atoms at rest. Vzz is the tensor's principal value of largest size. A coupling is the size of eQVzz/h, for the isotope's tabulated quadrupole moment Q (Stone, IAEA, INDC(NDS)-0833, 2021). A site's number counts its element's sites in the structure's order.", "Spin–orbit coupling is left out, which can move the gradients at and beside In. In our tests it moved some heavy elements' by next to nothing, and Bi's in Bi₂Se₃ by over half.", "The gradients are those of the magnetic state, whose order, uneven filling of the orbitals or slight distortion can give a site a gradient or an asymmetry that the structure's symmetry forbids. Where it makes a site's atoms differ, the largest is given. An NQR line leaves out the hyperfine field of that order, which would split it.", "The remaining notes are on the crystal's structure and ground state.", "r²SCAN can give a metal moments that are too large, or that the real one lacks, and can choose the wrong order."], "caution": "Some of these results are doubtful; see the notes after them.", "structure": {"cell": {"a": 10.672, "b": 11.231, "c": 11.626}, "sites": [["Sr", "8l", 0, 0.3157, 0.248], ["Sr", "8m", 0.1887, 0, 0.1648], ["Sr", "8n", 0.2777, 0.3233, 0], ["Zn", "4g", 0, 0.1728, 0], ["Zn", "4i", 0, 0, 0.3903], ["In", "2b", 0, 0.5, 0.5], ["In", "2d", 0.5, 0, 0.5]], "relaxed_in": "r²SCAN", "starting_structure": "a calculated one from the Alexandria database"}, "values": {"sites": {"Sr1": {"Vzz_1e21_V_per_m2": 5.39, "asymmetry": 0.79, "isotope": "87Sr", "quadrupole_coupling_size_MHz": 39.8, "highest_NQR_line_MHz": 6.28}, "Sr2": {"Vzz_1e21_V_per_m2": 1.9, "asymmetry": 0.88, "isotope": "87Sr", "quadrupole_coupling_size_MHz": 14.0, "highest_NQR_line_MHz": 2.19}, "Sr3": {"Vzz_1e21_V_per_m2": -4.63, "asymmetry": 0.67, "isotope": "87Sr", "quadrupole_coupling_size_MHz": 34.1, "highest_NQR_line_MHz": 5.48}, "Zn1": {"Vzz_1e21_V_per_m2": -1.98, "asymmetry": 0.36, "isotope": "67Zn", "quadrupole_coupling_size_MHz": 5.83, "highest_NQR_line_MHz": 1.71}, "Zn2": {"Vzz_1e21_V_per_m2": 2.24, "asymmetry": 0.13, "isotope": "67Zn", "quadrupole_coupling_size_MHz": 6.62, "highest_NQR_line_MHz": 1.98}, "In1": {"Vzz_1e21_V_per_m2": -5.53, "asymmetry": 0.17, "Vzz_axis": "along c", "isotope": "115In", "quadrupole_coupling_size_MHz": 103, "highest_NQR_line_MHz": 17.2}, "In2": {"Vzz_1e21_V_per_m2": 6.08, "asymmetry": 0.05, "Vzz_axis": "along b (towards a neighbouring Zn)", "isotope": "115In", "quadrupole_coupling_size_MHz": 114, "highest_NQR_line_MHz": 18.9}}}, "ground_state": {"method": "r²SCAN", "program": "dft", "energy_above_hull_meV_per_atom": null, "magnetic_order": "ferromagnetic"}, "notes_on_the_results": {"notes": ["At In2, a coarser mesh of k-points changes the gradient by 7%.", "By Löwdin's projections in the DFT code, In1's p orbital along the axis of Vzz holds 0.96 electrons, and the two across it 0.90 each on average; In2's p orbital along the axis of Vzz holds 0.86 electrons, and the two across it 0.91 each on average. These counts move charge from anions to cations, so they compare only between sites with like neighbours, and to about 0.03 electron. In our tests an imbalance of under 0.2 electron followed the gradient poorly.", "At Sr1, Sr2, Sr3, Zn1 and Zn2, a coarser mesh of k-points may change the gradient by up to a quarter, or by 0.04 × 10²¹ V/m² where it is small.", "Where the asymmetry is near 1, Vzz's sign and axis say little.", "The remaining notes are on the crystal's structure and ground state.", "We don't give the energy above the hull, which is in doubt."]}, "run_times": {"this_property": ["r²SCAN single point with electric field gradients (18 atoms, 288 k-points, spin-polarised): 4.0 min on 16 vCPUs (Intel Xeon).", "r²SCAN single point with electric field gradients on a coarser k-mesh as a check (18 atoms, 5×5×5 k-mesh, spin-polarised): 77 s on 16 vCPUs (Intel Xeon).", "r²SCAN single point, 2 runs (18 atoms, 192 k-points, spin-polarised): 6.2 to 13 min each on 16 vCPUs (AMD EPYC).", "Together these used 6.5 vCPU-hours."]}}